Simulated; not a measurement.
{"formula": "TaNi7Pt4", "space_group": "P-1", "property": "electric field gradients and quadrupole couplings", "method": {"name": "r²SCAN", "program": "our DFT code", "known_error": "These runs use our DFT code's usual PAW data, as the ground state did."}, "notes": ["The gradients are for atoms at rest. Vzz is the tensor's principal value of largest size. A coupling is the size of eQVzz/h, for the isotope's tabulated quadrupole moment Q (Stone, IAEA, INDC(NDS)-0833, 2021). A site's number counts its element's sites in the structure's order.", "Spin–orbit coupling is left out, which can move the gradients at and beside Ta and Pt. In our tests it moved some heavy elements' by next to nothing, and Bi's in Bi₂Se₃ by over half.", "The gradients are those of the magnetic state, whose order, uneven filling of the orbitals or slight distortion can give a site a gradient or an asymmetry that the structure's symmetry forbids. Where it makes a site's atoms differ, the largest is given. An NQR line leaves out the hyperfine field of that order, which would split it.", "The remaining notes are on the crystal's structure and ground state.", "r²SCAN can give a metal moments that are too large, or that the real one lacks, and can choose the wrong order."], "caution": "Some of these results are doubtful; see the notes after them.", "values": {"sites": {"Ta": {"Vzz_1e21_V_per_m2": -12.5, "asymmetry": 0.93, "isotope": "181Ta", "quadrupole_coupling_size_MHz": 957, "highest_NQR_line_MHz": 186}, "Ni1": {"Vzz_1e21_V_per_m2": -2.08, "asymmetry": 0.43, "isotope": "61Ni", "quadrupole_coupling_size_MHz": 8.15, "highest_NQR_line_MHz": 4.2}, "Ni2": {"Vzz_1e21_V_per_m2": -1.78, "asymmetry": 0.24, "isotope": "61Ni", "quadrupole_coupling_size_MHz": 6.97, "highest_NQR_line_MHz": 3.52}, "Ni3": {"Vzz_1e21_V_per_m2": 2.45, "asymmetry": 0.72, "isotope": "61Ni", "quadrupole_coupling_size_MHz": 9.58, "highest_NQR_line_MHz": 5.19}, "Ni4": {"Vzz_1e21_V_per_m2": 1.36, "asymmetry": 0.83, "isotope": "61Ni", "quadrupole_coupling_size_MHz": 5.33, "highest_NQR_line_MHz": 2.96}, "Pt1": {"Vzz_1e21_V_per_m2": 8.23, "asymmetry": 0.42, "Vzz_axis": "at 73° to its shortest bond (to Ni)"}, "Pt2": {"Vzz_1e21_V_per_m2": 2.7, "asymmetry": 0.86, "Vzz_axis": "along its bonds to Pt and Ta"}}}, "structure": {"cell": {"a": 5.236, "b": 5.833, "c": 5.878, "alpha": 73.19, "beta": 78.44, "gamma": 63.99}, "sites": [["Ta", "1a", 0, 0, 0], ["Ni", "1d", 0.5, 0, 0], ["Ni", "2i", 0.0936, 0.1619, 0.3264], ["Ni", "2i", 0.2573, 0.4982, 0.0017], ["Ni", "2i", 0.3363, 0.6751, 0.3195], ["Pt", "2i", 0.1593, 0.3462, 0.6822], ["Pt", "2i", 0.4133, 0.8226, 0.6692]], "relaxed_in": "r²SCAN", "starting_structure": "a calculated one from the Alexandria database"}, "ground_state": {"method": "r²SCAN", "program": "our DFT code", "energy_above_hull_meV_per_atom": 76, "magnetic_order": "ferromagnetic"}, "notes_on_the_results": {"notes": ["By Löwdin's projections in our DFT code, Pt1's d orbitals hold 9.01 electrons, and dxy + dx²−y² − (dxz + dyz)/2 − dz² is +0.03, with z along the axis of Vzz; Pt2's d orbitals hold 9.01 electrons, and dxy + dx²−y² − (dxz + dyz)/2 − dz² is +0.05, with z along the axis of Vzz. These counts move charge from anions to cations, so they compare only between sites with like neighbours, and to about 0.03 electron. A positive imbalance makes Vzz more positive, but uneven p orbitals, which aren't counted, often outweigh it.", "The gradient at Pt1 and Pt2 is what is left of large parts that cancel.", "The gradient at Ni1, Ni2, Ni3 and Ni4 is less sure than the known error says. In our repeats of gradients over 0.3 × 10²¹ V/m² that passed our other checks, our DFT code's and VASP's sizes differed by over a quarter at 17 of 48 sites of Ni, against 4% of the sites of most other elements.", "At Ta, Ni1, Ni2, Ni3 and Ni4, a coarser mesh of k-points may change the gradient by up to a quarter, or by 0.04 × 10²¹ V/m² where it is small.", "We haven't compared a gradient at Pt1 and Pt2 with measurement, so the known error doesn't cover it.", "Where the asymmetry is near 1, Vzz's sign and axis say little."]}, "run_times": {"this_property": ["Our DFT code, r²SCAN single point with electric field gradients (12 atoms, 1,320 k-points, spin-polarised): 21 min on 16 vCPUs (Intel Xeon).", "Our DFT code, r²SCAN single point with electric field gradients on a coarser k-mesh as a check (12 atoms, 693 k-points, spin-polarised): 3.9 min on 16 vCPUs (Intel Xeon).", "Our DFT code, r²SCAN single point (12 atoms, 648 k-points, spin-polarised): 3.6 min on 16 vCPUs (AMD EPYC).", "Together these used 7.7 vCPU-hours."]}}